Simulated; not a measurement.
{"formula": "CaLa4Zn5", "space_group": "P4/mmm", "property": "magnetic ground state among collinear orders", "method": {"name": "r²SCAN", "program": "dft", "known_error": "On metals with no moment on V to Ni or in an f shell in our tests, it told rightly whether a magnet has a net moment or is an antiferromagnet in 4 of 7, gave moments to 7 of 18 that have no magnetic order, and made weak magnets' moments several times too large. Its competing phases and elements may have used any of our builds. Put on one zero, their energies agreed within 0.13 meV per atom in nine of ten, but about one magnetic run in fifty ended in another state."}, "notes": ["The moments are spins alone, and a site's is that within a sphere whose radius is about 0.4 of its atom's shortest bond.", "A label such as La1 counts that element's sites, in the structure's order.", "The polarisation is averaged over about 0.1 eV."], "caution": "Some of these results are doubtful; see the notes after them.", "values": {"magnetic_order": "ferrimagnetic", "kind_of_order_is_decided_in_this_method": false, "net_moment_μB_per_formula_unit": 0.04, "magnetisation_T": 0.002, "site_moments_μB": {"La1": 0.08, "La2": -0.06}, "spin_polarisation_at_fermi_level_percent": 0, "list_of_orders": [{"order": "weak moments", "energy_meV_per_magnetic_atom": 0}, {"order": "no moments", "energy_meV_per_magnetic_atom": 1.4}]}, "structure": {"cell": {"a": 3.737, "c": 18.68}, "sites": [["Ca", "1a", 0, 0, 0], ["La", "2g", 0, 0, 0.1981], ["La", "2g", 0, 0, 0.3983], ["Zn", "1d", 0.5, 0.5, 0.5], ["Zn", "2h", 0.5, 0.5, 0.0981], ["Zn", "2h", 0.5, 0.5, 0.299]], "relaxed_in": "r²SCAN", "starting_structure": "a calculated one from the Alexandria database"}, "ground_state": {"method": "r²SCAN", "program": "dft", "energy_above_hull_meV_per_atom": 13}, "notes_on_the_results": {"notes": ["By their coarse meshes of k-points, the list's energies can be several meV off.", "The magnetic order is undecided, since the lowest states are too close to rank with confidence. The values are for one of them. Spins are opposed in all of the La1–La2 pairs at 3.74 Å and in none of the La2–La2 pairs at 3.80 Å. DFT often gives a metal weak moments that the real one lacks, so this one's may not be real.", "No state is clearly lower than this one, of those found from seven collinear starts. The list's distances and energies, per La, are from rougher runs with fewer k-points, on the structure relaxed from parallel spins. With the full k-points, and relaxed only where that promised a gain, the best other state whose large spins aren't parallel, which has no moments, lies 1.6 meV per La higher. One rougher run, whose opposed spins are slight within the atomic spheres, ended 0.5 meV per La below parallel spins, and isn't counted among the other states."]}}